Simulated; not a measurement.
{"formula": "La6Pd2Ga", "space_group": "Immm", "property": "electric field gradients and quadrupole couplings", "method": {"name": "r²SCAN", "program": "our DFT code", "known_error": "In our tests on 74 crystals, 83 quadrupole couplings of various elements lay typically 10% from the measured ones, and within 25% four times in five, though small ones can be far off."}, "notes": ["The gradients are for atoms at rest. Vzz is the tensor's principal value of largest size. A coupling is the size of eQVzz/h, for the isotope's tabulated quadrupole moment Q (Stone, IAEA, INDC(NDS)-0833, 2021). A site's number counts its element's sites in the structure's order."], "caution": "Some of these results are doubtful; see the notes after them.", "values": {"sites": {"La1": {"Vzz_1e21_V_per_m2": 10.5, "asymmetry": 0.57, "isotope": "139La", "quadrupole_coupling_size_MHz": 52.4, "highest_NQR_line_MHz": 10.9}, "La2": {"Vzz_1e21_V_per_m2": 6.85, "asymmetry": 0.11, "isotope": "139La", "quadrupole_coupling_size_MHz": 34.1, "highest_NQR_line_MHz": 7.31}, "La3": {"Vzz_1e21_V_per_m2": -10.8, "asymmetry": 0.2, "isotope": "139La", "quadrupole_coupling_size_MHz": 53.8, "highest_NQR_line_MHz": 11.5}, "Pd1": {"Vzz_1e21_V_per_m2": 13.7, "asymmetry": 0.57, "isotope": "105Pd", "quadrupole_coupling_size_MHz": 219, "highest_NQR_line_MHz": 62.1}, "Pd2": {"Vzz_1e21_V_per_m2": -14.0, "asymmetry": 0.38, "isotope": "105Pd", "quadrupole_coupling_size_MHz": 224, "highest_NQR_line_MHz": 65.4}, "Ga1": {"Vzz_1e21_V_per_m2": 4.36, "asymmetry": 0.83, "Vzz_axis": "along b", "isotope": "69Ga", "quadrupole_coupling_size_MHz": 18.0, "highest_NQR_line_MHz": 9.98}, "Ga2": {"Vzz_1e21_V_per_m2": 0.76, "asymmetry": 0.28, "Vzz_axis": "along c", "isotope": "69Ga", "quadrupole_coupling_size_MHz": 3.15, "highest_NQR_line_MHz": 1.6}}}, "structure": {"cell": {"a": 9.682, "b": 10.563, "c": 10.694}, "sites": [["La", "8l", 0, 0.3156, 0.2442], ["La", "8m", 0.1926, 0, 0.1598], ["La", "8n", 0.2847, 0.3317, 0], ["Pd", "4g", 0, 0.1988, 0], ["Pd", "4i", 0, 0, 0.3628], ["Ga", "2b", 0, 0.5, 0.5], ["Ga", "2d", 0.5, 0, 0.5]], "relaxed_in": "r²SCAN", "starting_structure": "a calculated one from the Alexandria database"}, "ground_state": {"method": "r²SCAN", "program": "our DFT code", "energy_above_hull_meV_per_atom": 44, "magnetic_order": "none"}, "notes_on_the_results": {"notes": ["By Löwdin's projections, Ga1's p orbital along the axis of Vzz holds 0.81 electrons, and the two across it 0.82 each on average; Ga2's p orbital along the axis of Vzz holds 0.77 electrons, and the two across it 0.77 each on average. These counts move charge from anions to cations, so they compare only between sites with like neighbours, and to about 0.03 electron. In our tests an imbalance of under 0.2 electron followed the gradient poorly.", "The gradient at Pd1 and Pd2 is what is left of large parts that cancel. In our repeats of gradients over 0.3 × 10²¹ V/m² that passed our other checks, our DFT code's and VASP's sizes differed by over a quarter at 3 of 36 sites of Pd and 12 of 55 of Pt.", "At La1, La2, La3, Pd1 and Pd2, a coarser mesh of k-points may change the gradient by up to a quarter, or by 0.04 × 10²¹ V/m² where it is small.", "Where the asymmetry is near 1, Vzz's sign and axis say little.", "The remaining notes are on the crystal's structure and ground state.", "The crystal's relaxation moved far from the starting structure."]}, "run_times": {"this_property": ["Our DFT code, r²SCAN single point with electric field gradients, 2 runs (18 atoms): 32 s (192 k-points) and 40 s (7×7×7 k-mesh) on 16 vCPUs (Intel Xeon).", "Our DFT code, r²SCAN single point (18 atoms, 192 k-points): 48 s on 16 vCPUs (Intel Xeon).", "Together these used 32 vCPU-minutes."]}}